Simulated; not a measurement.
{"title": "NF₃ breaking its N–F bond, on bare W(110)", "sort": "an etchant's dissociation", "process": "chemical etching, by neutral molecules or atoms in a vacuum, with no ions, light or solvent", "equation": "the surface + NF₃(g) → F (on 1 W) + NF₂ (on 1 W)", "notation": "A star marks an atom that is bound to the rest of the solid, a dot a dangling bond, and (g) one molecule or atom in the gas.", "surface": "bare W(110).", "molecules": ["NF₃, nitrogen trifluoride"], "series": [{"series": "A molecule breaks one of its bonds on a bare surface (the surface: bare W(110))", "what_changes": "the etchant", "here": "NF₃"}, {"series": "A molecule breaks one of its bonds on a bare surface (the etchant: NF₃)", "what_changes": "the surface and its site", "here": "bare W(110)"}], "method": {"slab": "The slab was cut from the bulk crystal, with 4 atomic layers. The lowest 2 are held at the bulk's places. For this record DFT relaxed all but the 32 held atoms of the slab's 64 (W₆₄), in a periodic cell of 10.95 by 10.95 Å at 109° (1.13 nm²) that is 25 Å high.", "dft": "Plane-wave PAW DFT, with a cutoff of 570 eV (around which the plane waves fade out), a 3×3 mesh of k-points centred on Γ, Gaussian smearing of 0.2 eV and a dipole correction. Each gas is one molecule in a box, at the same cutoff. Structures were converged on r²SCAN+rVV10's own forces, to 0.03 eV/Å unless a doubt says otherwise, by our optimiser, in which a learned potential only chooses the next point. Each energy is then a single point with a search for lower electronic states, magnetic ones included. The values in rev-vdW-DF2 and RPBE are such single points on r²SCAN+rVV10's structures, and not those methods' own minima or saddles. RPBE has no dispersion term, so can put a state that dispersion binds, as it does a large adsorbed molecule, far too high.", "search": "Paths were searched with the potential PET-MAD (PET-MAD-S 1.6, learned from r²SCAN without spin), with D3(BJ) added. From 3 choices of reacting atoms it relaxed 139 poses with the bonds half made, tried to climb from 25 of them to saddles, and drove the bonds from 10 other starts, and found 11 paths, repeats included. The choices were of these sorts: with only F drawn to W; with F drawn to W and N to W. 3 of the lowest paths were then tried in DFT. The record gives one that runs downhill from the gas if there is one, and otherwise the lowest, preferring those without side reactions. Each saddle has a negative curvature in DFT, and was followed down on both sides. A lower path, or another reaction altogether, may exist. Any barrier between the gas and the path's start wasn't searched for in DFT. Beside those counts, a second search from 38 new starts, with another learned potential, offered DFT no further path. The lowest product was sought from poses of the whole gas, and then by 780 relaxations in another learned potential, with the fragments set down at random sites or as in like cases' products. DFT relaxed 8 of the forms that those searches gave. The times that are listed leave out those searches' runs on the potentials.", "zero_point_terms": "They are harmonic, from the vibrations of 6 atoms at and around the reacting bonds, with all the others held.", "warnings": "The optimiser's points go through the program's interface for dynamics, which can warn of a trajectory's energy whenever the search jumps to an unrelated structure. A real change of electronic state at a given structure shows against its single point, and is then listed as a doubt."}, "known_errors": ["This sort of step hasn't been checked against measurements. Where 17 saddles from the same search were set against experiments, mostly for small molecules on silicon and metals, r²SCAN+rVV10's energy from the gas was off by 0.38 eV on average (70% of their mean size), and too low in 16. In a related check of 14 measured bonds of H, O, Cl and I atoms to metals, r²SCAN+rVV10 overbound by a mean 12% (28% in the four with a halogen), where RPBE erred by 5%.", "In a random 44 steps with a whole barrier, a harder search from another seed moved that by a mean 0.04 eV (3%), and lowered no highest saddle by over 0.05 eV, but in two it found only a barrier 0.3 or 0.5 eV (5 or 48%) higher. Of eight with a partial or stray path, it lowered one by 1.05 eV (75% of those barriers' mean). Of 11 with no barrier, it gave a saddle in one. ", "Energies are electronic ones, extrapolated to no smearing, with no zero-point, thermal or entropy terms and no spin–orbit coupling. They hold for this slab and coverage, and the slab's size wasn't varied for this case."], "reacting_bonds": {"mechanism_searched": "One N–F bond parts. The halves were drawn towards open atoms of the surface, but are free to end anywhere, or to part further.", "site_and_mechanism": "with F drawn to W and N to W", "bonds_to_break": ["F66–N65"], "pairs_that_the_search_drew_together": ["W49–F66", "W50–N65"]}, "outcome": "One saddle was found on the path. The lowest product found in which two of the gas's bonds have parted is 2 F (each on 2 W) + NF (on 3 W). DFT also met a lower product, in which more of the gas's bonds have parted, for a reaction energy of -12.40 eV in r²SCAN+rVV10. The lowest product found with just one bond parted gives -4.35 eV in r²SCAN+rVV10, but has a poor site or pose, and from a better one its fragments parted further as DFT relaxed them.", "values": [{"quantity": "barrier", "definition": "The energy of the saddle less that of the path's start.", "eV": {"r²SCAN+rVV10": 0.02, "rev-vdW-DF2": -0.02, "RPBE": 0.02}, "agreement": "The slab's 2 methods with dispersion lie on both sides of zero, and span 0.04 eV.", "zero_point_term_to_add_eV": {"r²SCAN+rVV10": -0.04}}, {"quantity": "saddle's energy from the gas", "definition": "The energy of the saddle less that of the reactants apart. It's negative where the saddle lies below the gas's level.", "eV": {"r²SCAN+rVV10": -0.51, "rev-vdW-DF2": -0.4, "RPBE": 0.25}, "agreement": "The slab's 2 methods with dispersion agree on the sign, and span 0.11 eV, or 22% of r²SCAN+rVV10's value. RPBE, without dispersion, has the opposite sign to r²SCAN+rVV10.", "zero_point_term_to_add_eV": {"r²SCAN+rVV10": -0.04}}, {"quantity": "reverse barrier", "definition": "The energy of the saddle less that of the path's end.", "eV": {"r²SCAN+rVV10": 3.66, "rev-vdW-DF2": 3.52, "RPBE": 3.49}, "agreement": "The slab's 2 methods with dispersion span 0.14 eV, or 4% of r²SCAN+rVV10's value.", "zero_point_term_to_add_eV": {"r²SCAN+rVV10": -0.02}}, {"quantity": "largest rise", "definition": "Each method's own largest rise from one state to a later one, between the reactants and the products, among the states that it calculated. In r²SCAN+rVV10 it's from the path's start to the saddle.", "eV": {"r²SCAN+rVV10": 0.02, "rev-vdW-DF2": 0.0, "RPBE": 0.25}, "agreement": "The slab's 2 methods with dispersion span 0.02 eV.", "zero_point_term_to_add_eV": {"r²SCAN+rVV10": -0.04}}, {"quantity": "adsorption energy", "definition": "The energy of the path's start less that of the reactants apart. It's negative where the gas binds, before it reacts. Only places near the reacting sites were searched.", "eV": {"r²SCAN+rVV10": -0.52, "rev-vdW-DF2": -0.38, "RPBE": 0.23}, "agreement": "The slab's 2 methods with dispersion agree on the sign, and span 0.14 eV, or 27% of r²SCAN+rVV10's value. RPBE, without dispersion, has the opposite sign to r²SCAN+rVV10.", "zero_point_term_to_add_eV": {"r²SCAN+rVV10": 0.0}}, {"quantity": "reaction energy", "definition": "The energy of the path's end less that of the reactants apart. It's negative where the step releases energy. The product is the minimum in which this path ends, and may not be the lowest.", "eV": {"r²SCAN+rVV10": -4.17, "rev-vdW-DF2": -3.92, "RPBE": -3.24}, "agreement": "The slab's 2 methods with dispersion agree on the sign, and span 0.25 eV, or 6% of r²SCAN+rVV10's value. RPBE, without dispersion, has the same sign as r²SCAN+rVV10.", "zero_point_term_to_add_eV": {"r²SCAN+rVV10": -0.01}}, {"quantity": "reaction energy to the lowest product found", "definition": "The energy of a further splitting, to the lowest product of a separate search over sites and conformers, which a learned potential proposed and DFT relaxed. No path to that product was calculated. This case's series take this value. In it N65 is bonded to F67, W55, W50 and W51; F66 is bonded to W64 and W63; F68 is bonded to W52 and W49.", "eV": {"r²SCAN+rVV10": -9.16, "rev-vdW-DF2": -8.57, "RPBE": -7.43}, "agreement": "The slab's 2 methods with dispersion agree on the sign, and span 0.59 eV, or 6% of r²SCAN+rVV10's value. RPBE, without dispersion, has the same sign as r²SCAN+rVV10."}], "rate_constants": {"about": "log₁₀ of rates in s⁻¹ over one saddle at one site, by harmonic transition-state theory. Each takes its method's energies, and r²SCAN+rVV10's quantum vibrations of the atoms that the zero-point terms cover, with those under 50 cm⁻¹ raised to that. The spread is that of the methods with dispersion. It isn't the whole error, since tunnelling, other paths, anharmonic motion and the other atoms' entropy are left out. None is given where a barrier is too low for the theory, or from a molecule that the method binds by under 3kT. They haven't been checked against measurements, and aren't rates of growth or etching.", "tables": [{"of": "From the gas over the saddle. It's for a free site and an ideal gas at 1 Torr, and holds while adsorbed molecules mostly desorb again. None is given where they would mostly fill the site.", "rates": [{"celsius": 600, "log10_per_second": {"r²SCAN+rVV10": null, "rev-vdW-DF2": 4.5, "RPBE": 0.7}}]}, {"of": "Backwards from the path's end over the saddle.", "rates": [{"celsius": 25, "log10_per_second": {"r²SCAN+rVV10": -49.2, "rev-vdW-DF2": -46.9, "RPBE": -46.3}, "spread_in_decades": 2.3}, {"celsius": 250, "log10_per_second": {"r²SCAN+rVV10": -22.7, "rev-vdW-DF2": -21.4, "RPBE": -21.0}, "spread_in_decades": 1.3}, {"celsius": 600, "log10_per_second": {"r²SCAN+rVV10": -8.6, "rev-vdW-DF2": -7.8, "RPBE": -7.6}, "spread_in_decades": 0.8}]}]}, "notes": ["In the potential, 1 of the 11 paths that were found reached the product with no saddle."], "states": {"about": "All of these are r²SCAN+rVV10's, unless a key names another method. An atom's number is its place in the cell, and a bonded neighbour is any atom within about 1.3 times the sum of the covalent radii, which at a saddle can be a mere contact. Energies count from the surface before the step, with any arriving gas far away. An imaginary wavenumber is from DFT's curvature along a direction that the optimiser's model gave, so its size is a lower limit. Where a molecule has no bound empty level, its LUMO is a state of its box. A d band's centre is taken from 10 eV below the Fermi level to 5 eV above. The dipole is the whole cell's, and is positive where its positive end is on top.", "in_order": [{"state": "the surface before the step", "is": "a minimum", "bonded_neighbours_Å": {"W49": "10 W at 2.68 to 3.16", "W50": "10 W at 2.68 to 3.16"}, "bader_charges_e": {"W49": -0.06, "W50": -0.06}, "work_function_eV": 4.99, "d_band_centres_from_the_fermi_level_eV": {"W49": -0.2, "W50": -0.2}, "dipole_e_Å": 0.06}, {"state": "the arriving gas", "is": "a molecule of NF₃", "lengths_Å": {"F66–N65": 1.38}, "bonded_neighbours_Å": {"N65": "F67 1.38, F68 1.38, F66 1.38", "F66": "N65 1.38"}, "bader_charges_e": {"N65": 0.88, "F66": -0.29}, "homo_lumo_gap_eV": {"r²SCAN+rVV10": 8.08}}, {"state": "the path's start", "is": "a minimum", "energy_eV": -0.52, "lengths_Å": {"F66–N65": 1.39, "W49–F66": 3.51, "W50–N65": 2.31}, "bonded_neighbours_Å": {"W49": "10 W at 2.66 to 3.18", "W50": "N65 2.31, 10 W at 2.74 to 3.17", "N65": "F67 1.39, F66 1.39, F68 1.39, W50 2.31", "F66": "N65 1.39"}, "bader_charges_e": {"W49": -0.04, "W50": 0.11, "N65": 0.69, "F66": -0.29, "sum over the atoms from the gas": -0.18}, "work_function_eV": 4.77, "dipole_e_Å": 0.19}, {"state": "the saddle", "is": "a saddle", "energy_eV": -0.51, "lengths_Å": {"F66–N65": 1.48, "W49–F66": 2.99, "W50–N65": 2.23}, "imaginary_wavenumber_per_cm": 249, "bonded_neighbours_Å": {"W49": "10 W at 2.67 to 3.19", "W50": "N65 2.23, 10 W at 2.74 to 3.18", "N65": "F67 1.38, F68 1.39, F66 1.48, W50 2.23", "F66": "N65 1.48"}, "bader_charges_e": {"W49": 0.01, "W50": 0.13, "N65": 0.62, "F66": -0.33, "sum over the atoms from the gas": -0.28}, "work_function_eV": 4.85, "dipole_e_Å": 0.14}, {"state": "the path's end", "is": "a minimum", "energy_eV": -4.17, "lengths_Å": {"F66–N65": 2.99, "W49–F66": 1.88, "W50–N65": 1.96}, "bonded_neighbours_Å": {"W49": "F66 1.88, 10 W at 2.74 to 3.25", "W50": "N65 1.96, 10 W at 2.74 to 3.22", "N65": "F68 1.38, F67 1.39, W50 1.96", "F66": "W49 1.88"}, "bader_charges_e": {"W49": 0.53, "W50": 0.36, "N65": 0.1, "F66": -0.65, "sum over the atoms from the gas": -1.2}, "work_function_eV": 5.27, "dipole_e_Å": -0.12}]}, "structures": {"about": "Positions in Å of the reacting groups and the atoms that hold them, with the vacuum along +z. The minima and saddles are r²SCAN+rVV10's. The slab is periodic in its plane, so two bonded atoms may be printed a cell apart.", "the path's start": "W49 3.65 5.15 12.63; W50 2.74 7.74 12.72; N65 2.69 7.75 15.02; F66 3.57 6.89 15.68; F67 2.97 8.94 15.67; F68 1.48 7.40 15.63", "the saddle": "W49 3.66 5.14 12.64; W50 2.73 7.75 12.71; N65 2.79 7.52 14.92; F66 3.20 6.19 15.40; F67 3.63 8.31 15.67; F68 1.60 7.65 15.64", "the path's end": "W49 3.64 5.14 12.88; W50 2.75 7.77 12.77; N65 2.67 7.91 14.72; F66 3.74 5.11 14.75; F67 3.34 8.78 15.58; F68 1.92 7.17 15.62"}, "run_times": ["search for the step's paths with the learned potential PET-MAD and D3(BJ) (68 atoms): 2,086 s on 16 vCPUs (AMD EPYC).", "starts for a second search with the learned potential PET-MAD and D3(BJ) (68 atoms): 236 s on 8 vCPUs (AMD EPYC).", "searches for saddles and their ends with a learned potential, and not DFT (68 atoms): 130 s on one shared H100.", "r²SCAN+rVV10 relaxation, with the learned potential PET-MAD choosing the steps, 12 runs (64 to 68 atoms): 167 to 2,319 s each on 16 vCPUs (AMD EPYC, AMD EPYC 9755, Intel Xeon, Intel Xeon 6975P-C).", "r²SCAN+rVV10 single point, with a search for lower electronic states, 15 runs (64 to 68 atoms): 691 to 1,787 s each on 16 vCPUs (AMD EPYC, AMD EPYC 9755, Intel Xeon, Intel Xeon 6975P-C).", "r²SCAN+rVV10 relaxation of a molecule in the DFT code, with the learned potential PET-MAD choosing the steps (4 atoms): 17 s on 8 vCPUs (AMD EPYC).", "r²SCAN+rVV10 single point of a molecule in the DFT code, with a search for lower electronic states (4 atoms): 14 s on 8 vCPUs (AMD EPYC).", "r²SCAN+rVV10 search for saddles and their ends in the DFT code, with the learned potential PET-MAD choosing the steps (68 atoms): 4,792 s on 16 vCPUs (AMD EPYC).", "rev-vdW-DF2 single point, with a search for lower electronic states, 2 runs (64 to 68 atoms): 389 to 596 s each on 16 vCPUs (AMD EPYC 9755, Intel Xeon).", "RPBE single point, with a search for lower electronic states, 2 runs (64 to 68 atoms): 289 to 632 s each on 16 vCPUs (AMD EPYC, AMD EPYC 9755).", "rev-vdW-DF2 single point of a molecule in the DFT code, with a search for lower electronic states (4 atoms): 11 s on 8 vCPUs (AMD EPYC).", "RPBE single point of a molecule in the DFT code, with a search for lower electronic states (4 atoms): 6 s on 8 vCPUs (AMD EPYC).", "rev-vdW-DF2 single points on 3 structures in the DFT code, with a search for lower electronic states (68 atoms): 2,331 s on 16 vCPUs (Intel Xeon).", "RPBE single points on 3 structures in the DFT code, with a search for lower electronic states (68 atoms): 998 s on 16 vCPUs (AMD EPYC).", "r²SCAN+rVV10 force constants by finite differences in the DFT code, 4 runs (64 to 68 atoms): 766 to 2,924 s each on 16 vCPUs (Intel Xeon).", "r²SCAN+rVV10 force constants by finite differences in the DFT code (4 atoms): 47 s on 8 vCPUs (AMD EPYC)."]}